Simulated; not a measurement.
{"formula": "KAlCr2O8", "space_group": "P-3m1", "property": "refractive index and optical absorption", "method": {"name": "r²SCAN by independent particles, moved to HSE06's gap, without excitons, local fields, phonons or spin–orbit coupling", "program": "dft", "known_error": "In our tests on 54 crystals with direct gaps over 1.2 eV, it missed the refractive index measured below the gap by 3% on average, while Abbe numbers were about a quarter too high, and absorption near the edge was often only half the measured."}, "notes": ["The chromate ion also absorbs light below this gap, by an excitation within the ion, so the gap is no edge of absorption. The onsets and the Abbe number are then too high, and the index too low.", "The onsets share the error of HSE06's gap. We have no test on chromates, and in our tests on 35 oxides of other early transition metals with wide gaps, HSE06 lay 1.0 eV above the measured edge of absorption on average.", "The remaining notes are on the crystal's structure and ground state.", "In a chromate or an alkali metal's vanadate, the gap in r²SCAN can be too wide, as four were by 15 to 23% in our tests."], "values": {"refractive_index_at_long_wavelengths": 1.99, "electronic_permittivity": 3.97, "refractive_index_at_589_nm": 2.09, "refractive_index_at_589_nm_by_polarisation": {"across c": 2.08, "along c": 2.1}, "birefringence_at_long_wavelengths": 0.021, "birefringence_at_589_nm": 0.014, "abbe_number": 14, "onset_of_direct_absorption_at_1_per_μm_eV": 3.81, "onset_above_band_gap_eV": 0.17, "onset_of_direct_absorption_at_10_per_μm_eV": 4.0, "direct_absorption_at_589_nm_per_μm": 0, "efficiency_of_an_ideal_solar_cell_0.5_μm_thick_by_direct_absorption_percent": 0.3}, "structure": {"cell": {"a": 5.314, "c": 7.139}, "sites": [["K", "1a", 0, 0, 0], ["Al", "1b", 0, 0, 0.5], ["Cr", "2d", "1/3", "2/3", 0.2688], ["O", "2d", "1/3", "2/3", 0.0453], ["O", "6i", 0.1635, 0.8365, 0.3424]], "relaxed_in": "r²SCAN", "starting_structure": "a guess, made by putting other elements into a known structure and scaling its cell"}, "ground_state": {"method": "r²SCAN", "program": "dft", "energy_above_hull_meV_per_atom": 0, "magnetic_order": "none"}, "notes_on_the_results": {"notes": ["Every transition is moved up by 1.06 eV, which makes the least direct gap 3.64 eV, as in HSE06. That is also its band gap.", "The transition across r²SCAN's least direct gap, at Γ, is forbidden or nearly so: its Kane energy 2|p|²/m is under 0.01 eV. The first transition at that point whose mean Kane energy is 1 eV or more lies 0.45 eV higher.", "Some polarisation reaches 1 per μm at 3.80 eV, and at 3.92 eV all of them do, a spread of 0.12 eV. By axis, it is first reached at 3.80 eV across c and 3.92 eV along c.", "Up to 11 eV, the mean ε₂, smoothed by 0.1 eV, has 5 peaks, of which the lowest in energy and the most prominent are 6.0 at 4.2 eV, 5.4 at 6.6 eV, 4.4 at 8.0 eV and 4.0 at 9.1 eV."]}, "run_times": {"this_property": ["HSE06 single point (12 atoms, 72 k-points): 20 s on 16 vCPUs (Intel Xeon).", "r²SCAN single point with independent-particle optics (12 atoms, 108 k-points, 92 bands, k·p interpolation between the k-points): 19 s on 4 vCPUs (AMD EPYC).", "r²SCAN single point with independent-particle optics (12 atoms, 108 k-points, 1 k-point for the optics, 30 empty bands): 7 s on 4 vCPUs (AMD EPYC).", "Together these used 7.1 vCPU-minutes."]}}